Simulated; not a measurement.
{"formula": "CsLiTiS3", "space_group": "Cmcm", "property": "electric field gradients and quadrupole couplings", "method": {"name": "r²SCAN", "program": "dft", "known_error": "In our tests on 74 crystals, 83 quadrupole couplings of various elements lay typically 10% from the measured ones, and within 25% four times in five, though small ones can be far off."}, "notes": ["The gradients are for atoms at rest. Vzz is the tensor's principal value of largest size. A coupling is the size of eQVzz/h, for the isotope's tabulated quadrupole moment Q (Stone, IAEA, INDC(NDS)-0833, 2021). A site's number counts its element's sites in the structure's order.", "The remaining notes are on the crystal's structure and ground state.", "The gap in r²SCAN is typically 20 to 30% too narrow, by our tests."], "structure": {"cell": {"a": 6.943, "b": 12.391, "c": 6.725}, "sites": [["Cs", "4c", 0, 0.2374, 0.25], ["Li", "4c", 0, 0.9315, 0.25], ["Ti", "4c", 0, 0.5537, 0.25], ["S", "4c", 0, 0.73, 0.25], ["S", "8e", 0.2666, 0, 0]], "relaxed_in": "r²SCAN", "starting_structure": "a calculated one, made by putting other elements into a structure from the Materials Project or the Crystallography Open Database and relaxing it with the learned potential PET-OMat"}, "values": {"sites": {"Cs": {"Vzz_1e21_V_per_m2": 9.02, "asymmetry": 0.18, "isotope": "133Cs", "quadrupole_coupling_size_MHz": 0.748, "highest_NQR_line_MHz": 0.16}, "Li": {"Vzz_1e21_V_per_m2": 0.048, "asymmetry": 0.3, "isotope": "7Li", "quadrupole_coupling_size_MHz": 0.046, "highest_NQR_line_MHz": 0.024}, "Ti": {"Vzz_1e21_V_per_m2": 0.94, "asymmetry": 0.62, "Vzz_axis": "along b (towards a neighbouring S)", "isotope": "49Ti", "quadrupole_coupling_size_MHz": 5.63, "highest_NQR_line_MHz": 1.16}, "S1": {"Vzz_1e21_V_per_m2": 0.66, "asymmetry": 0.62, "isotope": "33S", "quadrupole_coupling_size_MHz": 1.11, "highest_NQR_line_MHz": 0.59}, "S2": {"Vzz_1e21_V_per_m2": -2.66, "asymmetry": 0.54, "isotope": "33S", "quadrupole_coupling_size_MHz": 4.47, "highest_NQR_line_MHz": 2.34}}}, "ground_state": {"method": "r²SCAN", "program": "dft", "energy_above_hull_meV_per_atom": 17, "magnetic_order": "none"}, "run_times": {"this_property": ["r²SCAN single point with electric field gradients (12 atoms, 128 k-points): 10 s on 4 vCPUs (Intel Xeon)."]}}